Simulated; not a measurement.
{"formula": "HfNiAl2", "space_group": "Cmcm", "property": "orbital make-up of the electronic states", "method": {"name": "r²SCAN, with Löwdin's projections of the states", "program": "our DFT code", "known_error": "In our tests on 61 crystals, our DFT code and VASP agreed within 0.05 eV on a centre and 1 point on a share nine times in ten, but another choice of orbitals often changes a share by 10 to 60% of itself, and typically moves a centre by 0.1 eV, or by 0.3 for an early metal's d and 0.7 for a metal's p."}, "notes": ["Our DFT code projects the states on free atoms' orbitals, made orthogonal by Löwdin's method, and our own script averages over energy, so counts and shares are approximate.", "A shell's centre is the mean energy of the middle 80% of its filled states, over all its element's atoms, and its marks are the means around their 10% and 90% points. Its count includes its share of the bonds, so a formally empty shell has one too.", "Energies are from the Fermi level, and states are counted down to −12 eV, or −17 for Hf 5d and Al 3p. A shell may have gaps between its marks, so its centre is a mean and needn't be a level. Weight in a distant band can pull a mark far out, and the centre too.", "Densities of states are of both spins, and are converged to about 5%, except beside narrow peaks and in dips. Those at the Fermi level are averaged over about 0.1 eV, so beside a steep edge they take in its tail.", "The rest of the states lies in shells that aren't named, such as most elements' outer s, or in no orbital, as between the atoms. Most metals' empty p shells aren't projected on, so their neighbours' counts and shares take in part of that weight.", "These states are calculated without spin–orbit coupling, which would split Hf 5d."], "structure": {"cell": {"a": 4.02, "b": 9.442, "c": 6.454}, "sites": [["Hf", "4c", 0, 0.0665, 0.25], ["Ni", "4c", 0, 0.7908, 0.25], ["Al", "8f", 0, 0.3584, 0.05]], "relaxed_in": "r²SCAN", "starting_structure": "a calculated one from the Alexandria database"}, "values": {"filled_shells": {"Hf 5d": {"electrons_per_atom": 3.1, "centre_eV": -2.68, "lower_mark_eV": -6.1, "upper_mark_eV": -0.6}, "Ni 3d": {"electrons_per_atom": 8.9, "centre_eV": -2.76, "lower_mark_eV": -3.9, "upper_mark_eV": -1.6}, "Al 3p": {"electrons_per_atom": 2.4, "centre_eV": -3.73, "lower_mark_eV": -7.5, "upper_mark_eV": -1.1}}, "states_at_the_fermi_level_per_eV_per_atom": 0.34, "mean_states_per_eV_per_atom_in_ranges_from_the_fermi_level": {"−1.5 to 0 eV": 0.45, "−0.3 to 0 eV": 0.28, "0 to 0.3 eV": 0.46, "0 to 1.5 eV": 0.55}, "shares_at_the_fermi_level_percent": {"Hf 5d": 48, "Al 3p": 23, "Ni 3d": 20, "the rest": 9}, "states_at_the_fermi_level_per_eV_per_atom_of_its_element": {"Hf 5d": 0.65, "Ni 3d": 0.27, "Al 3p": 0.16}}, "ground_state": {"method": "r²SCAN", "program": "our DFT code", "energy_above_hull_meV_per_atom": 19, "magnetic_order": "none"}, "notes_on_the_results": {"notes": ["Within 1.5 eV of the Fermi level the density of states, per eV and atom and averaged over about 0.1 eV, is highest (0.91) at +0.45 eV. It stays above half of that from +0.18 to +1.38 eV. Within 1.5 eV of the Fermi level it is lowest (0.20) at −0.40 eV."]}, "run_times": {"this_property": ["Our DFT code, r²SCAN single point with density of states (8 atoms, 600 k-points, 3,240-point k-mesh for the density of states): 27 s on 16 vCPUs (AMD EPYC)."]}}